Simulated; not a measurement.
{"formula": "YFeGe2O7", "space_group": "C2/m", "property": "magnetic ground state among collinear orders", "method": {"name": "r²SCAN+U (U = 2.5 eV on Fe)", "program": "dft", "known_error": "On oxides and halides with a U in our tests, it told rightly whether a magnet has a net moment or is an antiferromagnet in 158 of 184, missed measured ordered moments by 0.3 μB on average, and gave an order to 10 of 11 that really have none. Its competing phases and elements may have used one too. Put on one zero, their energies agreed within 0.13 meV per atom in nine of ten, but about one magnetic run in fifty ended in another state."}, "notes": ["The moments are spins alone, and a site's is that within a sphere whose radius is about 0.4 of its atom's shortest bond.", "A label such as O4 counts that element's sites, in the structure's order.", "In our tests on oxides, the gap in r²SCAN with a U missed measured ones by 0.5 eV on average, and was about as often too wide as too narrow."], "caution": "Some of these results are doubtful; see the notes after them.", "structure": {"cell": {"a": 10.761, "b": 8.515, "c": 6.712, "beta": 117.64}, "sites": [["Y", "4g", 0, 0.2112, 0], ["Fe", "4h", 0, 0.3029, 0.5], ["Ge", "4i", 0.2211, 0, 0.516], ["Ge", "4i", 0.3006, 0, 0.0707], ["O", "4i", 0.1303, 0, 0.0297], ["O", "4i", 0.3167, 0, 0.8142], ["O", "4i", 0.3682, 0, 0.4648], ["O", "8j", 0.1122, 0.3217, 0.8297], ["O", "8j", 0.1125, 0.1649, 0.4036]], "relaxed_in": "r²SCAN+U (U = 2.5 eV on Fe)", "starting_structure": "a measured one from the Crystallography Open Database"}, "values": {"magnetic_order": "antiferromagnetic", "kind_of_order_is_decided_in_this_method": true, "net_moment_μB_per_formula_unit": 0.0, "site_moments_μB": {"Fe": [4.01, -4.01], "O4": [0.08, -0.08], "O5": [0.09, -0.09]}, "list_of_orders": [{"order": "the ground state's order (spins opposed in all of the Fe–Fe pairs at 3.35 Å, all at 5.16 Å, none at 5.46 Å, all at 6.43 Å and all at 6.71 Å)", "energy_meV_per_magnetic_atom": -18.1}, {"order": "spins opposed in all of the Fe–Fe pairs at 3.35 Å, all at 5.16 Å, none at 5.46 Å, none at 6.43 Å and none at 6.71 Å", "energy_meV_per_magnetic_atom": -17.8}, {"order": "spins opposed in all of the Fe–Fe pairs at 3.35 Å, all at 5.16 Å, half at 5.46 Å, half at 6.43 Å and all at 6.71 Å", "energy_meV_per_magnetic_atom": -14.2}, {"order": "spins opposed in all of the Fe–Fe pairs at 3.35 Å, all at 5.16 Å, half at 5.46 Å, half at 6.43 Å and none at 6.71 Å", "energy_meV_per_magnetic_atom": -14.1}, {"order": "parallel spins", "energy_meV_per_magnetic_atom": 0}]}, "ground_state": {"method": "r²SCAN+U", "program": "dft", "energy_above_hull_meV_per_atom": 24}, "notes_on_the_results": {"notes": ["By their coarse meshes of k-points, the list's energies can be several meV off.", "The crystal's relaxation began in space group P2_1/m with 44 atoms in the primitive cell, and ended within 0.03 Å of the higher symmetry of space group C2/m.", "Spins are opposed in all of the Fe–Fe pairs at 3.36 Å.", "This is the lowest state found from 18 collinear starts. The list's distances and energies, per Fe, are from rougher runs with fewer k-points, on the structure relaxed from parallel spins. With the two compared states relaxed and with the full k-points, this state lies 18.5 meV per Fe below parallel spins. The list leaves out further states, from −10.4 up."]}}